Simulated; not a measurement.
{"formula": "NaGe6As6", "space_group": "C2/m", "property": "Bader charges", "method": {"name": "r²SCAN, with Bader's analysis of the density", "program": "our DFT code", "known_error": "In our tests on over 100 crystals, our DFT code's and VASP's mean charges of an element differed by 0.01 e in the median, and by about 0.3 e at most, in perchlorates, where our DFT code's match a calculation with all the electrons."}, "notes": ["Sites are numbered by element in the order of the structure's list, and are given only where an element's atoms differ by 0.05 e or more.", "A Bader charge is not an oxidation state: in a salt it's usually smaller, and in an alloy it also counts how the atoms share the space.", "Our own script averages the atoms' charges, and gives any maximum of the density on a bond between two like atoms of a non-metal or metalloid to those atoms.", "Electrons between the atoms, as in an electride, count as an atom's unless the density has a maximum there."], "values": {"mean_charges_e": {"Na": 0.85, "Ge": 0.31, "As": -0.46}, "charges_of_unlike_sites_e": {"As1": -0.46, "As2": -0.3, "As3": -0.61}, "mean_basin_volumes_Å3": {"Na": 10.8, "Ge": 20.0, "As": 30.5}}, "structure": {"cell": {"a": 22.152, "b": 3.817, "c": 7.437, "beta": 93.8}, "sites": [["Na", "2a", 0, 0, 0], ["Ge", "4i", 0.0536, 0, 0.4694], ["Ge", "4i", 0.3194, 0, 0.3315], ["Ge", "4i", 0.3184, 0, 0.6694], ["As", "4i", 0.1173, 0, 0.7567], ["As", "4i", 0.2201, 0, 0.1587], ["As", "4i", 0.4287, 0, 0.7324]], "relaxed_in": "r²SCAN", "starting_structure": "a calculated one from the Materials Project"}, "ground_state": {"method": "r²SCAN", "program": "our DFT code", "energy_above_hull_meV_per_atom": 40, "magnetic_order": "none"}, "notes_on_the_results": {"notes": ["The remaining notes are on the crystal's structure and ground state.", "The ground state's Fermi level lies about 0.5 eV above a gap of about 1.0 eV, with 1 electron between them for every 13 atoms."]}, "run_times": {"this_property": ["Our DFT code, r²SCAN single point with Bader charges (13 atoms, 320 k-points): 27 s on 16 vCPUs (AMD EPYC)."]}}